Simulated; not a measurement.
{"formula": "SrTeS2", "space_group": "C2/c", "property": "band gap under pressure", "method": {"name": "r²SCAN+rVV10, from cells of slightly less and more volume with the shape and atoms relaxed, at 0 K", "program": "dft", "known_error": "In our tests of r²SCAN on nine mostly stiff crystals without moments, the gap's dE/d ln V was on average 1.0 eV from the measured one and its dE/dP 7 meV per GPa, though a soft crystal's error per GPa can be many times that."}, "notes": ["The slopes leave out spin–orbit coupling, which can change them.", "The remaining notes are on the crystal's structure and ground state.", "Without spin–orbit coupling, a narrow gap in r²SCAN+rVV10 of a compound of Sb, Te, Hg or Tl can be too wide as well as too narrow."], "caution": "Some of these results are doubtful; see the notes after them.", "values": {"gap_slope_with_pressure_meV_per_GPa": -27.3, "gap_slope_with_log_volume_eV": 0.73, "least_direct_gap_slope_with_log_volume_eV": -0.16, "hydrostatic_bulk_modulus_GPa": 26.8}, "structure": {"cell": {"a": 8.267, "b": 7.835, "c": 7.735, "beta": 116.31}, "sites": [["Sr", "4e", 0, 0.1553, 0.25], ["Te", "4e", 0, 0.6555, 0.25], ["S", "8f", 0.2536, 0.0473, 0.6568]], "relaxed_in": "r²SCAN+rVV10", "starting_structure": "a calculated one from the Alexandria database"}, "ground_state": {"method": "r²SCAN+rVV10", "program": "dft", "energy_above_hull_meV_per_atom": 67, "band_gap_eV": 0.89, "band_gap_with_spin_orbit_eV": 0.91, "magnetic_order": "none"}, "notes_on_the_results": {"notes": ["With 2% less and more volume (steps of 0.02 in ln V), and the shape and atoms relaxed, the pressure changes by +0.57 and −0.50 GPa, which is a bulk modulus of 26.8 GPa. Each 1% of volume changes a by 0.13%, b by 0.28% and c by 0.73%, and the angles too.", "The r²SCAN+rVV10 gap changes by −14 meV when squeezed and by +15 meV when stretched, so dE/d ln V is 0.73 eV and dE/dP is −27.3 meV per GPa.", "The least direct gap changes by +3 meV when squeezed and by −3 meV when stretched, so its dE/d ln V is −0.16 eV and its dE/dP is 5.9 meV per GPa.", "In this method a strain lowers the structure's energy, so it is mechanically unstable, and these results are for it with its symmetry kept.", "A slope of under 1 eV in the volume is within the method's error, so even its sign is unsure."]}, "run_times": {"this_property": ["r²SCAN+rVV10 relaxation in a fixed cell, 9 runs (8 atoms, 192 k-points): from 8 s (3 steps) to 20 s (4 steps) on 16 vCPUs, summing to 1.9 min.", "r²SCAN+rVV10 single point with band energies, 3 runs (8 atoms, 128 k-points, bands at 61 k-points): 6 to 9 s each on 16 vCPUs, summing to 21 s.", "Together these used 35 vCPU-minutes."]}}